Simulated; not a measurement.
{"title": "O in place of C, by its depth in H-covered 4H-SiC(0001)", "sort": "surface segregation", "process": "epitaxy on 4H-SiC from the vapour, or its doping, pretreatment or contamination", "equation": "O (deep) + C (shallow) → O (shallow) + C (deep)", "surface": "H-covered 4H-SiC(0001): the face that ends in Si. Each dangling bond bears H.", "series": [{"series": "surface segregation, as the dopant changes (its sublattice: C sites; crystal: 4H-SiC; face: (0001); cover: H)", "what_changes": "the dopant", "here": "O"}, {"series": "surface segregation, as the face changes (dopant: O; its sublattice: C sites; crystal: 4H-SiC; cover: H)", "what_changes": "the face", "here": "(0001)"}], "method": {"slab": "The slab has 10 atomic layers, and was built at the bulk's r²SCAN+rVV10 lattice constants. Its lowest two layers are held, as is the underside's ending of H. The top's reconstruction and cover were chosen, and weren't tested against others. The dopant was relaxed from the lattice's sites, and from those with four neighbours in the lattice also with one bond stretched. No other form, such as an interstitial, was searched for. For this record DFT relaxed all but the 36 held atoms of the slab's 144 (Si₆₀C₅₉H₂₄O), in a periodic cell of 10.65 by 10.65 Å at 120° (0.98 nm²) that is 25 Å high. Any DFT that went into making the slab beforehand, as for its lattice constants, was done in our DFT code, another plane-wave PAW code.", "dft": "Plane-wave PAW DFT in VASP 6.6.1, with a cutoff of 500 eV, a 2×2 mesh of k-points shifted from Γ by 0.5 and 0.5 of a step, Gaussian smearing of 0.02 eV and a dipole correction. The PAW datasets are VASP's C_GW_new, H_GW, O_GW_new and Si, whose projectors are applied in real space on slabs. Structures were converged on r²SCAN+rVV10's own forces, to 0.03 eV/Å unless a doubt says otherwise, by our optimiser, in which a learned potential only chooses the next point. Each energy is then a single point from a fresh start, with its total moment held at a whole number. Where a closed shell on a slab had orbitals that polarise easily, or a narrow gap, a start with opposed moments was tried too, and a triplet if that won, if the gap was narrow or, in r²SCAN+rVV10, if one atom had filled and empty levels close together. A molecule with a small gap was tried at other total moments. Other methods began from r²SCAN+rVV10's moments, and on a slab kept an open shell's total. The lowest state is given, and that search can miss a lower one. The values in HSE06-D3(BJ), rev-vdW-DF2 and RPBE are such single points on r²SCAN+rVV10's structures, and not those methods' own minima or saddles. RPBE has no dispersion term, so can put a state that dispersion binds, as it does a large adsorbed molecule, far too high. Short launches in RPBE start each run, seed its spins, and print the charges of r²SCAN+rVV10's orbitals, which they then hold still. Their energies and forces, of which VASP can warn, aren't used.", "search": "Each slab was relaxed by DFT from the built lattice, with no search for rebuilt forms, so a lower form may exist."}, "known_errors": ["This sort of step missed our check against measurements. Against 6 measured segregation enthalpies on Si(001) and Ge(001), r²SCAN+rVV10 was off by 0.29 eV on average (53% of their mean size), and too low in 4. On the same structures the error was 0.30 eV (53%) in HSE06-D3(BJ), 0.26 eV (47%) in rev-vdW-DF2, 0.28 eV (51%) in RPBE. Of 9 differences over 0.3 eV between those cases, r²SCAN+rVV10 had the right sign in 8, and was off by 0.39 eV (72%) on average. The references are all one laboratory's, from growth that may not have reached equilibrium, and no compound was checked. These checks, and any counts of repeated searches, are from calculations in our DFT code, another code. On our DFT code's structures for 81 cases, VASP's barriers and energies differed from that code's by a mean 0.016 eV in r²SCAN+rVV10 (1.4% of their mean size), by 0.009 eV or less in HSE06-D3(BJ) and RPBE (under 1%), and by 0.031 eV in rev-vdW-DF2 (3%). In the 38 quickest of 64 cases that were repeated whole, r²SCAN+rVV10's values differed by a median 0.013 eV (1%). But three of those searches ended with another path or site, and had values up to fourfold, or 1.5 eV, apart.", "In our DFT code, a finer k-mesh moved barriers and reaction energies by under 0.01 eV on average (under 1%), and by 0.17 eV at most.", "Segregation energies can depend more on the k-mesh than that average, where the dopant gives a carrier. A dopant can also give its carrier to the surface's own states, and its energy then needn't have levelled off by the deep reference's layer. Those tests were in our DFT code.", "Energies are electronic ones, extrapolated to no smearing, with no zero-point, thermal or entropy terms and no spin–orbit coupling. They hold for this slab and coverage, and the slab's size wasn't varied for this case."], "doubts": ["Some of these results are doubtful; see the notes after them."], "values": [{"quantity": "segregation energy to the second atomic layer", "definition": "The neutral slab's energy with the O atom there, less that with it in the sixth atomic layer, so it's negative where the shallower site is favoured. There is one O atom to 98 Å² of the face, so neither state is the dilute bulk's. The polytype's hexagonal and cubic sites alternate with depth, so a value may include their difference.", "eV": {"r²SCAN+rVV10": -0.82, "HSE06-D3(BJ)": -0.86, "rev-vdW-DF2": -0.7, "RPBE": -0.7}, "agreement": "The slab's 3 methods with dispersion agree on the sign, and span 0.16 eV, or 20% of r²SCAN+rVV10's value. RPBE, without dispersion, has the same sign as r²SCAN+rVV10."}, {"quantity": "segregation energy to the fourth atomic layer", "definition": "As for the value before, at this site.", "eV": {"r²SCAN+rVV10": -0.14, "HSE06-D3(BJ)": -0.13, "rev-vdW-DF2": -0.08, "RPBE": -0.12}, "agreement": "The slab's 3 methods with dispersion agree on the sign, and span 0.06 eV, or 43% of r²SCAN+rVV10's value. RPBE, without dispersion, has the same sign as r²SCAN+rVV10."}], "notes": ["HSE06-D3(BJ)'s exact exchange is on VASP's coarser grid (PRECFOCK = Fast). "], "states": {"about": "All of these are r²SCAN+rVV10's, unless a key names another method. An atom's number is its place in the cell, and a bonded neighbour is any atom within about 1.3 times the sum of the covalent radii, which at a saddle can be a mere contact. A slab's gap and edges are those of the whole thin slab at its k-points, surface states and underside included, so they aren't the material's own. Those points omit Γ, so they can overstate even the slab's gap, and serve only to compare states. The dipole is the whole cell's, and is positive where its positive end is on top. Bader's charges are from VASP's smooth valence density, in basins that critic2 found, and in tests lay up to 0.23 e from those of our DFT code (about 6% of Si's, and 10% of H's). ", "each": [{"state": "O in the second atomic layer", "formula": "Si₆₀C₅₉H₂₄O", "forms_relaxed_by_dft": 2, "bonded_neighbours_Å": {"O15": "Si27 1.76, Si5 1.81, Si1 1.82"}, "bader_charges_e": {"O15": -1.72}, "gap_eV": {"r²SCAN+rVV10": 1.37, "HSE06-D3(BJ)": 1.81}, "band_edges_from_the_vacuum_eV": {"r²SCAN+rVV10": {"highest_filled": -4.68, "lowest_empty": -3.3}, "HSE06-D3(BJ)": {"highest_filled": -4.91, "lowest_empty": -3.1}}, "dipole_e_Å": -1.16, "positions_Å": "Si1 1.76 0.02 17.72; Si5 1.76 3.05 17.71; O15 1.22 1.54 16.88; Si27 0.93 1.54 15.14"}, {"state": "O in the fourth atomic layer", "formula": "Si₆₀C₅₉H₂₄O", "forms_relaxed_by_dft": 2, "bonded_neighbours_Å": {"O39": "Si51 1.70, Si30 1.74, Si25 2.01"}, "bader_charges_e": {"O39": -1.71}, "gap_eV": {"r²SCAN+rVV10": 1.6, "HSE06-D3(BJ)": 2.08}, "band_edges_from_the_vacuum_eV": {"r²SCAN+rVV10": {"highest_filled": -4.91, "lowest_empty": -3.32}, "HSE06-D3(BJ)": {"highest_filled": -5.17, "lowest_empty": -3.09}}, "dipole_e_Å": -1.12, "positions_Å": "Si25 3.32 0.04 15.33; Si30 3.62 3.14 15.18; O39 3.18 1.73 14.25; Si51 2.74 1.58 12.61"}, {"state": "O in the sixth atomic layer", "formula": "Si₆₀C₅₉H₂₄O", "forms_relaxed_by_dft": 2, "bonded_neighbours_Å": {"O63": "Si75 1.79, Si53 1.83, Si49 1.83"}, "bader_charges_e": {"O63": -1.74}, "gap_eV": {"r²SCAN+rVV10": 0.92, "HSE06-D3(BJ)": 1.26}, "band_edges_from_the_vacuum_eV": {"r²SCAN+rVV10": {"highest_filled": -4.07, "lowest_empty": -3.15}, "HSE06-D3(BJ)": {"highest_filled": -4.18, "lowest_empty": -2.92}}, "dipole_e_Å": -1.1, "positions_Å": "Si49 -0.02 -0.03 12.73; Si53 -0.02 3.11 12.73; O63 0.42 1.54 11.89; Si75 0.84 1.54 10.15"}]}, "notes_on_the_results": {"doubts": ["As DFT relaxed the state “O in the second atomic layer”, Si3–O15 parted.", "As DFT relaxed the state “O in the fourth atomic layer”, Si27–O39 parted.", "As DFT relaxed the state “O in the sixth atomic layer”, Si51–O63 parted.", "The slab is bonded otherwise in the state “O in the second atomic layer” than in “O in the sixth atomic layer” (Si51–C63 formed, and Si3–O15 parted), so the energy between them includes that rebuilding.", "The slab is bonded otherwise in the state “O in the fourth atomic layer” than in “O in the sixth atomic layer” (Si51–C63 formed, and Si27–O39 parted), so the energy between them includes that rebuilding."]}, "run_times": ["r²SCAN+rVV10 relaxation in VASP, with the learned potential PET-MAD choosing the steps, 6 runs (144 atoms): 601 to 2,248 s each on 32 vCPUs (AMD EPYC, Intel Xeon).", "r²SCAN+rVV10 single point in VASP, after a rough start in RPBE, 6 runs (144 atoms): 406 to 971 s each on 32 vCPUs (AMD EPYC).", "rev-vdW-DF2 single point in VASP, after a rough start in RPBE (144 atoms): 473 s on 32 vCPUs (AMD EPYC).", "RPBE single point in VASP, after a rough start in RPBE, 3 runs (144 atoms): 471 to 728 s each on 16 vCPUs (AMD EPYC).", "HSE06-D3(BJ) single point in VASP, after a rough start in RPBE, 3 runs (144 atoms): 2,095 to 9,894 s each on 32 vCPUs (AMD EPYC, Intel Xeon).", "rev-vdW-DF2 single point in VASP, after a rough start in RPBE, 2 runs (144 atoms): 644 to 2,207 s each on 16 vCPUs (AMD EPYC)."]}